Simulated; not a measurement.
{"formula": "C15H13N3O5", "space_group": "P-1", "property": "band gap", "method": {"name": "HSE06, without phonons or spin–orbit coupling, but for the values that name the coupling", "program": "dft", "known_error": ""}, "notes": ["Coordinates of k are in the reciprocal axes of the conventional cell."], "values": {"band_gap_eV": 2.67, "gap_type": "indirect, but nearly direct", "valence_top_at": "zone-boundary point k = (0, 0.5, −0.5)", "conduction_bottom_at": "zone-boundary point k = (0, 0, 0.5)", "least_direct_gap_eV": 2.69, "least_direct_gap_at": "zone-boundary point k = (0, 0.5, −0.5)", "band_gap_with_spin_orbit_eV": 2.67}, "structure": {"cell": {"a": 7.47, "b": 8.79, "c": 10.76, "alpha": 86.59, "beta": 72.57, "gamma": 75.25}, "sites": [["C", "2i", 0.0307, 0.0391, 0.2462], ["C", "2i", 0.1035, 0.7859, 0.9099], ["C", "2i", 0.1062, 0.9203, 0.8305], ["C", "2i", 0.1669, 0.7418, 0.4532], ["C", "2i", 0.2336, 0.5927, 0.0612], ["C", "2i", 0.2372, 0.7376, 0.9817], ["C", "2i", 0.2464, 0.0033, 0.8235], ["C", "2i", 0.2986, 0.7039, 0.534], ["C", "2i", 0.3013, 0.5823, 0.6266], ["C", "2i", 0.3726, 0.8233, 0.9713], ["C", "2i", 0.3787, 0.9553, 0.8928], ["C", "2i", 0.4371, 0.5515, 0.696], ["C", "2i", 0.4381, 0.7885, 0.5154], ["C", "2i", 0.4293, 0.2395, 0.413], ["C", "2i", 0.4303, 0.3597, 0.3213], ["H", "2i", 0.0453, 0.17, 0.6866], ["H", "2i", 0.0799, 0.6618, 0.4478], ["H", "2i", 0.0952, 0.2556, 0.1438], ["H", "2i", 0.0972, 0.6065, 0.1392], ["H", "2i", 0.2561, 0.1041, 0.7614], ["H", "2i", 0.2427, 0.4922, 0.0022], ["H", "2i", 0.2407, 0.1497, 0.37], ["H", "2i", 0.3534, 0.5649, 0.1035], ["H", "2i", 0.3269, 0.3821, 0.2662], ["H", "2i", 0.4328, 0.4572, 0.7654], ["H", "2i", 0.4424, 0.8807, 0.4444], ["H", "2i", 0.48, 0.7831, 0.0232], ["H", "2i", 0.491, 0.0162, 0.8824], ["O", "2i", 0.0114, 0.5341, 0.6286], ["O", "2i", 0.0205, 0.303, 0.0823], ["O", "2i", 0.1376, 0.127, 0.2501], ["O", "2i", 0.2049, 0.3589, 0.7093], ["O", "2i", 0.3034, 0.1497, 0.4389], ["N", "2i", 0.0402, 0.9034, 0.3146], ["N", "2i", 0.1651, 0.4869, 0.656], ["N", "2i", 0.1607, 0.8706, 0.3896]], "relaxed_in": "r²SCAN+rVV10", "starting_structure": "a measured one from the Crystallography Open Database"}, "ground_state": {"method": "r²SCAN+rVV10", "program": "dft", "energy_above_hull_meV_per_atom": 324, "band_gap_eV": 1.95, "magnetic_order": "none"}, "notes_on_the_results": {"notes": ["Spin–orbit coupling doesn't change the gap in r²SCAN on this structure, and so is taken not to change HSE06's.", "The remaining notes are on the crystal's structure and ground state.", "Its volume ends 7% smaller than in the measured structure from which it began. The calculation leaves out thermal and zero-point expansion."]}, "run_times": {"this_property": ["HSE06 single point with band energies (72 atoms, 18 k-points, bands at 6 k-points): 52 s on 32 vCPUs (Intel Xeon).", "r²SCAN single point, 2 runs (72 atoms): 13 s (18 k-points) and 68 s (75 k-points) on 16 vCPUs (Intel Xeon).", "r²SCAN single point with band energies, 3 runs (72 atoms, 18 k-points): from 19 s (bands at 15 k-points) to 66 s (bands at 96 k-points) on 16 vCPUs (Intel Xeon), summing to 2.1 min.", "r²SCAN+SOC single point with band energies (72 atoms, 18 k-points, with a search for the band edges over many further k-points): 43 s on 16 vCPUs (Intel Xeon).", "Together these used 95 vCPU-minutes.", "Of these, the runs added for a study of the band edges with spin–orbit coupling (methods run: r²SCAN, r²SCAN+SOC) used 67 vCPU-minutes.", "A calculation may also rest on runs that weren't added for it."]}}